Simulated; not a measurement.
{"material": "amorphous Al₅₄Hf₄₆ oxynitride with 5% N", "nominal_atomic_percent": {"Al": 20.09, "Hf": 17.11, "N": 3.14, "O": 59.66}, "how_its_cells_were_made": "The learned potential PET-MAD-S 1.6 cooled 6 melts of about 99 atoms (starting temperature 4000 to 4500 K) at 88 to 99 K/ps, with its pressure corrected to DFT's, to 45% of their starting temperature, and then to 300 K in a few ps. VASP, in r²SCAN+rVV10 without spin, then relaxed each glass's atoms and volume at 0 K. Springs kept the hot anions from pairing. So fast a quench leaves more disorder than a real glass has, and the composition may really crystallise or unmix.", "cell": "Number 5 of 6. One cell's values scatter about the glass's.", "atoms_in_the_cell": {"Al": 20, "Hf": 17, "N": 4, "O": 58}, "structure": {"method": "A learned potential's quench, last relaxed in r²SCAN+rVV10 by our DFT code.", "cubic_cell_side_angstrom": 10.385, "positions_angstrom": {"Al": [[5.92, 6.87, 5.66], [10.25, 4.23, 8.54], [8.63, 1.22, 8.62], [2.65, 2.34, 0.61], [0.03, 1.64, 1.01], [9.57, 9.92, 3.82], [0.29, 9.27, 0.87], [6.46, 9.11, 8.05], [9.52, 9.02, 8.4], [2.56, 1.65, 3.19], [4.58, 4.74, 0.45], [7.11, 3.9, 8.71], [2.33, 5.22, 9.02], [10.19, 4.66, 5.44], [3.22, 7.66, 1.32], [5.41, 6.18, 8.32], [2.0, 8.34, 8.82], [5.61, 1.32, 7.53], [10.18, 2.18, 5.99], [3.0, 6.8, 6.43]], "Hf": [[9.37, 6.71, 10.28], [1.14, 7.04, 3.3], [7.94, 0.07, 1.34], [3.78, 9.07, 3.84], [7.02, 4.16, 5.12], [8.27, 6.69, 3.14], [2.8, 3.24, 6.18], [3.74, 5.1, 3.58], [1.41, 1.32, 8.62], [5.34, 2.06, 2.93], [7.65, 3.92, 1.28], [0.79, 4.4, 1.33], [8.94, 7.12, 6.4], [6.24, 7.73, 0.9], [1.31, 9.85, 5.91], [4.23, 10.3, 0.12], [6.77, 9.61, 4.8]], "N": [[0.66, 5.45, 9.88], [3.2, 7.09, 3.2], [3.76, 1.35, 1.73], [8.82, 8.55, 0.98]], "O": [[2.48, 0.27, 4.27], [4.23, 9.01, 1.83], [3.23, 8.52, 10.05], [1.41, 2.37, 2.07], [7.9, 0.17, 3.37], [1.61, 1.5, 6.56], [10.13, 0.28, 8.19], [0.62, 8.85, 4.03], [9.83, 2.58, 7.79], [10.06, 6.21, 4.63], [7.6, 6.12, 0.97], [9.51, 3.27, 1.6], [9.9, 5.32, 7.06], [5.27, 8.27, 4.84], [6.67, 7.78, 2.82], [6.07, 7.62, 9.15], [4.12, 5.3, 9.11], [2.19, 6.79, 8.0], [5.26, 0.16, 3.77], [9.99, 0.6, 5.2], [2.79, 5.26, 5.58], [1.44, 8.05, 1.54], [7.64, 4.69, 3.17], [4.96, 4.12, 2.19], [1.74, 5.01, 2.96], [5.2, 10.33, 8.63], [1.13, 0.31, 0.17], [6.56, 5.02, 7.47], [4.6, 6.49, 0.96], [7.02, 8.07, 6.64], [0.9, 3.37, 5.21], [10.0, 6.1, 1.98], [4.67, 6.88, 6.92], [8.58, 8.45, 4.52], [2.87, 4.13, 0.5], [6.16, 2.56, 4.66], [8.77, 7.31, 8.46], [3.25, 1.51, 9.54], [6.21, 9.79, 0.61], [7.95, 9.88, 8.62], [8.88, 1.3, 0.02], [0.37, 8.37, 9.58], [8.86, 3.43, 5.46], [4.4, 2.45, 6.99], [10.25, 8.57, 6.76], [6.45, 0.18, 6.48], [3.44, 2.93, 4.12], [6.89, 2.09, 1.68], [7.56, 6.23, 5.13], [8.63, 4.37, 9.52], [10.06, 0.21, 2.15], [6.13, 4.08, 10.18], [1.82, 3.86, 7.95], [2.63, 8.28, 5.56], [2.13, 9.78, 7.84], [7.09, 2.19, 8.22], [0.87, 2.72, 10.13], [5.31, 5.37, 4.8]]}}, "density": {"method": "The volume that VASP's r²SCAN+rVV10 gave after the learned potential's quench.", "known_error": "It was 4% from the measured density (root mean square) in 45 oxide glasses and dense films.", "g_per_cm3": 6.76}, "thermal_conductivity": {"method": "Calculated by the harmonic theory of Allen and Feldman, in r²SCAN+rVV10 without spin, by our plane-wave PAW DFT code. That relaxed the cell's atoms again at its volume, to 0.003 eV/Å, and found its force constants by perturbation theory, at 500 eV and Γ. They were interpolated to 4×4×4 wavevectors, with the long-ranged forces of the Born charges. A mode's diffusivity sums its couplings to the others by the heat flux, and we gave that sum's delta function a Gaussian's standard deviation of 1.4 meV, which is four spacings of the lower half of the modes. The modes have Bose–Einstein statistics, and the structure is frozen at every temperature. Anharmonicity, the long free paths of sound waves, any electrons' heat and a film's interfaces are left out.", "known_error": "It usually reads low, and it failed its check on films. For about 55 bulk oxide glasses at room temperature, it gave a median 0.8 of the measured value, and 0.65 to 1.1 for eight in ten. About a quarter of those were measured as diffusivities, which we multiplied by our own heat capacities. For 19 oxide and nitride films the median was 0.8 too, but that range was 0.5 to 1.6, and it predicted the changes between one laboratory's films no better than assuming none. In–Zn and In–Ga–Zn oxides read 0.45 to 0.75, and no oxide of Hf or Zr could be checked. Other temperatures are nearly unchecked, and the cold values can be much lower still, as Si₃N₄'s was at 100 K.", "at_300_k_w_per_m_k": 0.929, "along_x_y_and_z_at_300_k_w_per_m_k": [0.924, 0.997, 0.865], "by_temperature_w_per_m_k": {"100 K": 0.373, "150 K": 0.564, "200 K": 0.72, "250 K": 0.84, "300 K": 0.929, "400 K": 1.04, "500 K": 1.11, "600 K": 1.15}}, "dielectric_response": {"method": "Perturbation theory in r²SCAN+rVV10 by our DFT code, on a shifted 2×2×2 mesh, with the ions' part from the harmonic modes at Γ. One soft mode can dominate that part in a cell.", "known_error": "These weren't themselves checked against measurements. In 356 oxide cells both constants were a median 2% above those of a method in VASP, whose static constant erred by about 25% against measured oxides. That one was 1.6 to 1.8 times too high for five of nine films with much La or Zr, and only 0.4 to 0.6 of the four highest measured constants, those of Nb₂O₅, SrTa₂O₆, LaLuO₃ and a bismuth borate.", "electronic_dielectric_constant": 3.83, "static_dielectric_constant": 15.0, "mean_born_charges_e": {"Al": 2.92, "Hf": 4.79, "N": -2.75, "O": -2.22}}, "run_times": ["r²SCAN+rVV10 relaxation, perturbation theory with a field and Allen–Feldman sums in our DFT code (99 atoms): 538 s on 16 vCPUs (AMD EPYC)."]}